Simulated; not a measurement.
{"formula": "K2MnF4", "space_group": "I4/mmm", "property": "refractive index and optical absorption", "method": {"name": "r²SCAN+U by independent particles, moved to HSE06's gap, without excitons, local fields, phonons or spin–orbit coupling", "program": "dft", "known_error": "We have no test on magnets, and in our tests on 54 other crystals with direct gaps over 1.2 eV, it missed the refractive index measured below the gap by 3% on average."}, "notes": ["In a magnet one shift for all transitions is crude, and those within an ion's own shell, which colour many such crystals, are missing.", "The onsets share the error of HSE06's gap. We have no test on such salts of divalent manganese, and in our tests on ten ionic halides without moments, to which it gave 4 to 6 eV, HSE06 was 1.1 to 2.6 eV narrower than the measured band gap.", "The remaining notes are on the crystal's structure and ground state.", "In our tests on five chlorides and bromides, the gap in r²SCAN with a U was up to 1.5 eV too narrow. We have tested no fluoride, whose gap may be several eV too narrow.", "r²SCAN+U can choose the wrong magnetic order, or give one to a crystal that really has none."], "caution": "The crystal's structure or ground state is in some doubt; see the notes after the results.", "structure": {"cell": {"a": 4.176, "c": 13.204}, "sites": [["K", "4e", 0, 0, 0.3546], ["Mn", "2a", 0, 0, 0], ["F", "4c", 0, 0.5, 0], ["F", "4e", 0, 0, 0.1597]], "relaxed_in": "r²SCAN+U (U = 1.7 eV on Mn)", "starting_structure": "a calculated one from the Materials Project"}, "values": {"refractive_index_at_long_wavelengths": 1.43, "electronic_permittivity": 2.06, "refractive_index_at_589_nm": 1.44, "birefringence_at_long_wavelengths": 0.002, "birefringence_at_589_nm": 0.003, "abbe_number": 79, "onset_of_direct_absorption_at_1_per_μm_eV": 6.57, "onset_above_band_gap_eV": 1.72, "onset_of_direct_absorption_at_10_per_μm_eV": 7.65, "direct_absorption_at_589_nm_per_μm": 0, "efficiency_of_an_ideal_solar_cell_0.5_μm_thick_by_direct_absorption_percent": 0.0}, "measured": ["Measured: size of the birefringence 0.0042 (at 632.8 nm, 300 K)."], "ground_state": {"method": "r²SCAN+U", "program": "dft", "energy_above_hull_meV_per_atom": 1, "magnetic_order": "antiferromagnetic"}, "notes_on_the_results": {"notes": ["Every transition is moved up by 1.04 eV, which makes the least direct gap 4.96 eV, as in HSE06. The band gap in HSE06 is 4.85 eV, and without phonons nothing is absorbed between the two.", "The transition across r²SCAN+U's least direct gap is forbidden or nearly so: its Kane energy 2|p|²/m is under 0.01 eV. No transition at that point up to 3.0 eV higher has a mean Kane energy of 1 eV.", "Direct absorption that is under 1 per μm, but can still matter in a thick piece, begins at the least direct gap of 4.96 eV.", "Some polarisation reaches 1 per μm at 6.03 eV, and at 6.74 eV all of them do, a spread of 0.72 eV. By axis, it is first reached at 6.74 eV across c and 6.03 eV along c.", "Up to 12 eV, the mean ε₂, smoothed, has peaks of 0.78 at 8.0 eV, 1.5 at 10.0 eV and 1.5 at 11.5 eV.", "The remaining notes are on the crystal's structure and ground state.", "Learned potentials relaxed some other structures of this formula and put them higher, and DFT didn't calculate them, so one may still be lower."]}, "run_times": {"this_property": ["HSE06 single point with band energies (14 atoms, 36 k-points, bands at 3 k-points, spin-polarised): 21 s on 16 vCPUs (AMD EPYC).", "r²SCAN+U single point with independent-particle optics, 2 runs (14 atoms, 200 k-points, spin-polarised): 20 s (1 k-point for the optics, 37 empty bands) and 4.6 min (58 empty bands) on 16 vCPUs (AMD EPYC).", "Together these used 85 vCPU-minutes."]}}